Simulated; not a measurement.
{"formula": "Ag2CdSiTe4", "space_group": "I-42m", "property": "pair of antisites", "of": {"defect": "Ag and Cd on each other's sites", "charge": 0}, "method": {"name": "r²SCAN+rVV10 supercell, relaxed in a fixed cell", "program": "dft", "known_error": "It wasn't checked against measurement; in our tests larger cells changed it by up to 0.52 eV, and may change it by more where the two atoms aren't neighbours or leave their sites."}, "notes": ["Two nearby atoms of unlike elements, from among Ag, Cd, Si and Te, were exchanged in a supercell of 64 atoms that repeats every 12.5 Å, and all atoms were relaxed in the fixed cell.", "Only the neutral defect was calculated, though in a crystal with a gap a charged one may cost less.", "The values leave out spin–orbit coupling.", "The remaining notes are on the crystal's structure and ground state.", "r²SCAN+rVV10 puts Cu's and Ag's filled d levels too high, so such a compound's gap is typically 0.6 to 1.1 eV too narrow, and can close.", "With spin–orbit coupling a gap in r²SCAN+rVV10 is usually too narrow, so it needn't be nearer the real one than the gap without."], "values": {"energy_to_exchange_two_nearby_atoms_eV": 0.12}, "structure": {"cell": {"a": 6.269, "c": 12.613}, "sites": [["Ag", "4d", 0, 0.5, 0.25], ["Cd", "2a", 0, 0, 0], ["Si", "2b", 0, 0, 0.5], ["Te", "8i", 0.2276, 0.2276, 0.3785]], "relaxed_in": "r²SCAN+rVV10", "starting_structure": "a calculated one, made by putting other elements into a structure from the Materials Project or the Crystallography Open Database and relaxing it with the learned potential PET-OMat"}, "ground_state": {"method": "r²SCAN+rVV10", "program": "dft", "energy_above_hull_meV_per_atom": 13, "magnetic_order": "none"}, "notes_on_the_results": {"notes": ["The cheapest pair that stays exchanged is Ag–Cd (4.45 Å), whose exchange takes 0.12 eV.", "The mean distance to the atoms that were nearest to each site goes from 2.75 to 2.82 Å with Cd on Ag's site (4 Te) and from 2.86 to 2.80 Å with Ag on Cd's site (4 Te).", "The crystal's gap in r²SCAN+rVV10 is 0.66 eV, and the swap leaves no level deep in it, and no free electrons or holes.", "A learned potential (PET-OMat) gave DFT its first guesses, and found no other low minimum by pushing the atoms around this pair, leaving aside any in which it goes back. Also relaxed: Ag–Te (5.05 Å), 2.64 eV higher; Ag–Te (5.19 Å) from its first guess, 2.99 eV higher; Ag–Te (5.38 Å) from its first guess, 3.07 eV higher; Ag–Te (5.19 Å) from a pushed guess, 3.16 eV higher; Ag–Te (5.38 Å) from a pushed guess, 3.17 eV higher. Ag–Te (2.75 Å) doesn't count, since on relaxing one of the two atoms goes back to its own site. Further pairs were relaxed only with that potential, which puts Cd–Si (4.43 Å), Ag–Si (4.45 Å), Cd–Te (2.86 Å) and Si–Te (2.53 Å) higher, though it can misrank them."]}, "run_times": {"this_property": ["The learned potential PET-OMat, relaxations of a supercell with an antisite pair, 2 runs (64 atoms): 53 s (6 defect positions) and 89 s (3 defect positions) on 16 vCPUs (AMD EPYC).", "r²SCAN+rVV10 relaxation in a fixed cell, 9 runs (64 atoms, 9 k-points): from 75 s (4 steps) to 5.8 min (15 steps) on 16 vCPUs (AMD EPYC), summing to 32 min.", "r²SCAN+rVV10 single point, 17 runs (64 atoms): from 67 s to 2.4 min (both of those: 9 k-points, spin-polarised) on 16 vCPUs (AMD EPYC), summing to 33 min.", "r²SCAN+rVV10 single point (8 atoms, 72 k-points): 9 s on 4 vCPUs (AMD EPYC).", "Together these used 18 vCPU-hours.", "Its runs, timed or not, include those on the perfect crystal."]}}